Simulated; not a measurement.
{"series": "V in silicides, on a metal's site", "what_changes": "the host", "about": "These values are gathered from the members' own records, and the series may have further members that aren't given here. A pair of members is compared in the methods that have both. The methods disagree on it if two put it in opposite orders, each by more than any stated margin, and it's otherwise too close to tell if one is within that margin. Signs are counted likewise. A percentage is null where the mean size is within the margin. Agreement between methods doesn't show that they're right.", "quantities": [{"quantity": "the solution energy from the guest's element, with the replaced atom going to its own pure element, in eV", "methods_and_checks": [{"for": ["C49 TiSi₂ (Ti site)", "TiSi (Ti site)", "TiSi₂ (Ti site)", "Ti₅Si₃ (Ti site)", "CoSi₂ (Co site)", "NiSi (Ni site)", "NiSi₂ (Ni site)", "Ni₂Si (Ni site)", "Ni₃Si (Ni site)", "ZrSi₂ (Zr site)", "NbSi₂ (Nb site)", "MoSi₂ (Mo site)", "Mo₃Si (Mo site)", "CsCl-type RuSi (Ru site)", "RhSi (Rh site)", "TaSi₂ (Ta site)", "WSi₂ (W site)", "IrSi (Ir site)"], "about": "Calculated in the DFT code at 0 K, at r²SCAN's structures, which began from a learned potential's search. The other methods are single points. These solution energies haven't been checked against measurements."}, {"for": ["CoSi (Co site)"], "about": "The other methods are single points. These solution energies haven't been checked against measurements."}], "members": [{"member": "C49 TiSi₂ (Ti site)", "r²SCAN": 0.92, "PBEsol": 0.9, "RPBE": 0.85, "optB86b-vdW": 0.94}, {"member": "TiSi (Ti site)", "r²SCAN": 0.86, "PBEsol": 0.85, "RPBE": 0.8, "optB86b-vdW": 0.86}, {"member": "TiSi₂ (Ti site)", "r²SCAN": 0.29, "PBEsol": 0.3, "RPBE": 0.28, "optB86b-vdW": 0.35}, {"member": "Ti₅Si₃ (Ti site)", "r²SCAN": 0.04, "PBEsol": 0.08, "RPBE": 0.07, "optB86b-vdW": 0.11}, {"member": "CoSi (Co site)"}, {"member": "CoSi₂ (Co site)", "r²SCAN": 2.14, "PBEsol": 2.46, "RPBE": 2.12, "optB86b-vdW": 2.28}, {"member": "NiSi (Ni site)", "r²SCAN": 1.19, "PBEsol": 1.36, "RPBE": 1.09, "optB86b-vdW": 1.19}, {"member": "NiSi₂ (Ni site)", "r²SCAN": 1.12, "PBEsol": 1.38, "RPBE": 1.28, "optB86b-vdW": 1.3}, {"member": "Ni₂Si (Ni site)", "r²SCAN": 0.51, "PBEsol": 0.77, "RPBE": 0.57, "optB86b-vdW": 0.65}, {"member": "Ni₃Si (Ni site)", "r²SCAN": 0.46, "PBEsol": 0.68, "RPBE": 0.51, "optB86b-vdW": 0.6}, {"member": "ZrSi₂ (Zr site)", "r²SCAN": 2.01, "PBEsol": 1.87, "RPBE": 1.81, "optB86b-vdW": 1.92}, {"member": "NbSi₂ (Nb site)", "r²SCAN": 0.51, "PBEsol": 0.47, "RPBE": 0.46, "optB86b-vdW": 0.48}, {"member": "MoSi₂ (Mo site)", "note": "Its own record lists a doubt.", "r²SCAN": 0.13, "PBEsol": 0.15, "RPBE": 0.15, "optB86b-vdW": 0.13}, {"member": "Mo₃Si (Mo site)", "r²SCAN": -0.58, "PBEsol": -0.52, "RPBE": -0.51, "optB86b-vdW": -0.53}, {"member": "CsCl-type RuSi (Ru site)", "r²SCAN": 1.02, "PBEsol": 0.97, "RPBE": 1.01, "optB86b-vdW": 0.93}, {"member": "RhSi (Rh site)", "r²SCAN": 1.35, "PBEsol": 1.58, "RPBE": 1.42, "optB86b-vdW": 1.48}, {"member": "TaSi₂ (Ta site)", "r²SCAN": 0.22, "PBEsol": 0.19, "RPBE": 0.17, "optB86b-vdW": 0.2}, {"member": "WSi₂ (W site)", "note": "Its own record lists a doubt.", "r²SCAN": -0.5, "PBEsol": -0.45, "RPBE": -0.47, "optB86b-vdW": -0.47}, {"member": "IrSi (Ir site)", "r²SCAN": 0.62, "PBEsol": 0.74, "RPBE": 0.66, "optB86b-vdW": 0.67}]}, {"quantity": "the migration barrier of the guest and a vacancy as a pair, along the easiest direction, in eV"}, {"quantity": "the activation energy at a fixed concentration of vacancies, in eV"}, {"quantity": "the binding energy of the lowest pair of the guest and a vacancy, positive where they attract, in eV"}]}